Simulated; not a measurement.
{"formula": "Cd4Te3S", "space_group": "Pmn2_1", "property": "Bader charges", "method": {"name": "r²SCAN+rVV10, with Bader's analysis of the density", "program": "our DFT code", "known_error": "In our tests on over 100 crystals, our DFT code's and VASP's mean charges of an element differed by 0.01 e in the median, and by about 0.3 e at most, in perchlorates, where our DFT code's match a calculation with all the electrons."}, "notes": ["A Bader charge is not an oxidation state: in a salt it's usually smaller, and in an alloy it also counts how the atoms share the space.", "Our own script averages the atoms' charges, and gives any maximum of the density on a bond between two like atoms of a non-metal or metalloid to those atoms.", "The values leave out spin–orbit coupling.", "The remaining notes are on the crystal's structure and ground state.", "The gap in r²SCAN+rVV10 is typically 20 to 30% too narrow, by our tests.", "With spin–orbit coupling a gap in r²SCAN+rVV10 is usually too narrow, so it needn't be nearer the real one than the gap without."], "caution": "The crystal's structure or ground state is in some doubt; see the notes after the results.", "values": {"mean_charges_e": {"Cd": 0.7, "Te": -0.62, "S": -0.92}, "mean_basin_volumes_Å3": {"Cd": 23.4, "Te": 43.8, "S": 30.6}}, "structure": {"cell": {"a": 8.967, "b": 7.758, "c": 7.35}, "sites": [["Cd", "2a", 0, 0.1373, 0], ["Cd", "2a", 0, 0.8262, 0.4629], ["Cd", "4b", 0.2339, 0.6756, 0.0019], ["Te", "2a", 0, 0.1593, 0.6167], ["Te", "4b", 0.248, 0.3298, 0.1184], ["S", "2a", 0, 0.8284, 0.1166]], "relaxed_in": "r²SCAN+rVV10", "starting_structure": "a calculated one from the Alexandria database"}, "ground_state": {"method": "r²SCAN+rVV10", "program": "our DFT code", "energy_above_hull_meV_per_atom": 14, "magnetic_order": "none"}, "notes_on_the_results": {"notes": ["The remaining notes are on the crystal's structure and ground state.", "The ground state's band edges weren't searched for again with spin–orbit coupling, so its gap with that may be too wide."]}, "run_times": {"this_property": ["Our DFT code, r²SCAN+rVV10 single point with Bader charges (16 atoms, 96 k-points): 26 s on 16 vCPUs (AMD EPYC)."]}}